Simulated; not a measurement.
{"formula": "Cs2CuNbSe4", "space_group": "Fddd", "property": "relaxed structure and ground state", "method": {"name": "r²SCAN+D4", "program": "dft", "in_general": "The crystal is relaxed with density functional theory in a plane-wave PAW code, using r²SCAN+D4, with spin. That is r²SCAN, a meta-GGA functional, with the D4 correction for dispersion forces. DFT starts from a learned potential's guess (PET-MAD or PET-OMat) where that lies near the starting structure, and from the starting structure too where the guess goes far. A few collinear magnetic orders are tried wherever a moment survives, and the relaxation keeps the starting symmetry unless such an order lowers it. All this is at 0 K, for perfectly ordered crystals, without zero-point energy, spin–orbit coupling or a Hubbard U. D4 adds an attraction between pairs of atoms, whose strength goes by their elements, their numbers of neighbours and their estimated charges, and a term for triples. For many elements the pairs' strength can change abruptly with the number of neighbours, which put steps of up to 40 meV per atom in the energies of their measured crystals as we scaled the cells. Such steps turned up with Be, Na, Mg, K, Ca, Cr, Mn, Fe, Co, Ni, Rb, Sr, Tc, Ru, Pd, In, Sn, Cs, Ba, Eu, Re, Os, Tl and Pb, though seldom with some of them. Smaller ones, of up to about 7 meV per atom, also turned up with some of the other elements, most often Mo and W."}, "notes": ["The dispersion term of r²SCAN+D4 can change abruptly with an atom's number of neighbours. As we scaled measured crystals' cells, this put steps of up to 5 meV per atom in the energies of some with Cs. We didn't check this crystal or its elements' references for such a step. One could make its cell and energy wrong."], "structure": {"origin_choice": 2, "cell": {"a": 5.784, "b": 14.604, "c": 25.528}, "sites": [["Cs", "16g", 0.125, 0.125, 0.4466], ["Cu", "8a", 0.125, 0.125, 0.125], ["Nb", "8b", 0.125, 0.125, 0.625], ["Se", "32h", 0.1214, 0.2804, 0.9289]], "relaxed_in": "r²SCAN+D4", "starting_structure": "a measured one from the Crystallography Open Database", "before_relaxation": {"space_group": "Fddd", "origin_choice": 2, "cell": {"a": 5.804, "b": 14.486, "c": 25.418}, "sites": [["Cs", "16g", 0.125, 0.125, 0.4469], ["Cu", "8a", 0.125, 0.125, 0.125], ["Nb", "8b", 0.125, 0.125, 0.625], ["Se", "32h", 0.1181, 0.2796, 0.9292]]}}, "values": {"volume_Å3_per_atom": 33.69, "density_g_per_cm3": 4.55, "formation_energy_eV_per_atom": -1.148, "band_gap_eV": 1.89, "least_direct_gap_eV": 2.24, "magnetic_order": "none"}, "measured": ["Measured at 293 K: a = 5.804 Å, b = 14.486 Å and c = 25.418 Å (Rumpf et al., European Journal of Solid State and Inorganic Chemistry 34, 1187, 1997; COD 4030903). The relaxed volume is 0.9% larger. In the measured cell, the relaxed fractional coordinates put every atom within 0.03 Å of its measured place."], "notes_on_the_results": {"notes": ["Relaxed Cs₂CuNbSe₄: space group Fddd, 16 atoms in the primitive cell, 33.69 Å³ per atom, 4.55 g/cm³", "Neighbours: Cs has 8 Se at 3.69 to 3.92 Å. Cu has 4 Se at 2.44 Å and 2 Nb at 2.89 Å [CuSe₄ tetrahedron]. Nb has 4 Se at 2.41 Å and 2 Cu at 2.89 Å [NbSe₄ tetrahedron]. Se has 1 Nb at 2.41 Å, 1 Cu at 2.44 Å (Nb–Se–Cu 73°) and 4 Cs at 3.69 to 3.92 Å.", "Formation energy: −1.148 eV per atom, from bcc Cs (space group Im-3m), fcc Cu (space group Fm-3m), bcc Nb (space group Im-3m) and trigonal Se (space group P3_121).", "Magnetism: no moments survive from a start with parallel spins.", "Band gap (r²SCAN+D4): 1.89 eV, indirect, from a point near k = (0.56, 0.02, 0.06) to Γ. The least direct gap is 2.24 eV, at a point near k = (0.46, 0.01, 0.08). Here k is in the reciprocal axes of the conventional cell."]}, "run_times": {"this_calculation": ["r²SCAN+D4 single point, 2 runs (16 atoms): 24 s (20 k-points, spin-polarised) and 25 s (80 k-points) on 4 vCPUs (AMD EPYC).", "r²SCAN+D4 relaxation (16 atoms, 20 k-points, 5 steps): 23 s on 4 vCPUs (AMD EPYC).", "r²SCAN+D4 single point with band energies, 3 runs (16 atoms, 20 k-points): from 14 s (bands at 45 k-points) to 16 s (bands at 41 k-points) on 16 vCPUs (AMD EPYC), summing to 44 s.", "r²SCAN+D4 single point with band energies (16 atoms, 20 k-points, bands at 15 k-points): 24 s on 4 vCPUs (AMD EPYC).", "Together these used 18 vCPU-minutes."]}}